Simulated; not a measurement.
{"material": "amorphous Zr₄₆Sc₂₂Hf₁₈Al₁₄ oxide", "nominal_atomic_percent": {"Al": 4.96, "Hf": 6.38, "O": 64.54, "Sc": 7.8, "Zr": 16.31}, "how_its_cells_were_made": "The learned potential PET-MAD-S 1.6 cooled 6 melts of about 98 atoms (starting temperature 3700 to 4100 K) at 82 to 91 K/ps, with its pressure corrected to DFT's, to 45% of their starting temperature, and then to 300 K in a few ps. VASP, in r²SCAN+rVV10 without spin, then relaxed each glass's atoms and volume at 0 K. Springs kept the hot anions from pairing. So fast a quench leaves more disorder than a real glass has, and the composition may really crystallise or unmix.", "cell": "Number 6 of 6. One cell's values scatter about the glass's.", "atoms_in_the_cell": {"Al": 5, "Hf": 7, "O": 64, "Sc": 7, "Zr": 16}, "structure": {"method": "A learned potential's quench, last relaxed in r²SCAN+rVV10 by our DFT code.", "cubic_cell_side_angstrom": 10.623, "positions_angstrom": {"Al": [[8.86, 3.47, 6.89], [7.36, 3.12, 4.56], [8.95, 8.89, 0.19], [3.88, 6.27, 1.56], [7.23, 7.81, 4.09]], "Hf": [[4.04, 2.38, 10.11], [4.65, 5.57, 4.77], [3.85, 2.82, 5.81], [4.49, 9.43, 0.98], [4.58, 5.57, 8.57], [9.94, 3.86, 2.8], [7.03, 3.02, 9.91]], "O": [[7.89, 4.42, 5.73], [0.03, 8.69, 0.47], [9.72, 10.49, 6.73], [4.82, 6.17, 0.06], [3.54, 3.31, 1.26], [9.09, 5.09, 7.8], [8.58, 8.0, 7.44], [1.16, 0.8, 3.61], [2.99, 4.18, 4.56], [3.98, 1.9, 3.59], [7.14, 10.56, 7.38], [2.96, 8.74, 10.51], [6.08, 8.54, 10.51], [6.23, 6.74, 5.16], [7.54, 4.83, 10.58], [8.72, 7.43, 5.0], [0.12, 3.45, 4.64], [10.05, 5.08, 1.16], [5.06, 9.11, 7.8], [10.26, 2.4, 7.25], [2.0, 1.92, 6.13], [7.97, 3.72, 3.01], [9.57, 10.0, 4.39], [2.04, 2.36, 10.01], [4.89, 5.35, 2.7], [3.74, 0.7, 0.58], [2.93, 10.47, 8.25], [8.49, 1.69, 10.51], [3.28, 6.98, 7.73], [5.6, 3.67, 4.59], [7.83, 2.63, 8.1], [0.57, 6.28, 9.93], [0.46, 6.68, 6.28], [8.62, 9.89, 1.61], [5.29, 3.87, 9.38], [0.17, 0.71, 9.2], [6.17, 2.47, 1.08], [2.73, 4.84, 9.2], [6.7, 9.43, 4.51], [0.97, 3.0, 1.75], [1.5, 9.08, 5.56], [8.4, 7.29, 10.32], [5.72, 1.26, 9.42], [5.17, 1.24, 5.86], [8.53, 2.08, 5.53], [5.95, 10.42, 2.07], [4.11, 7.86, 2.28], [3.43, 10.17, 2.76], [7.26, 7.27, 2.44], [3.98, 9.44, 5.24], [4.52, 4.7, 6.68], [0.17, 5.71, 3.43], [1.46, 4.48, 7.01], [10.62, 3.61, 9.66], [1.1, 0.34, 1.03], [6.86, 1.43, 3.78], [6.38, 6.6, 8.11], [9.53, 1.61, 2.31], [1.11, 8.47, 8.15], [2.2, 5.92, 1.46], [8.4, 9.82, 9.47], [3.72, 2.32, 7.92], [0.88, 8.42, 2.93], [2.95, 6.72, 4.69]], "Sc": [[1.58, 4.37, 0.26], [5.12, 3.34, 2.58], [0.19, 1.49, 5.32], [9.4, 5.34, 9.83], [0.45, 6.82, 1.59], [10.55, 1.91, 0.26], [7.93, 0.15, 5.41]], "Zr": [[2.98, 8.89, 7.05], [2.48, 1.51, 2.16], [7.57, 1.08, 1.84], [5.03, 0.52, 7.73], [7.83, 6.27, 6.58], [5.11, 0.09, 3.98], [1.26, 5.19, 5.0], [1.4, 6.27, 8.14], [2.66, 8.58, 3.86], [10.48, 10.17, 2.56], [6.74, 6.64, 0.7], [10.17, 8.56, 6.02], [8.92, 0.83, 8.34], [6.92, 8.65, 8.55], [1.47, 2.73, 8.06], [1.44, 9.71, 9.81]]}}, "density": {"method": "The volume that VASP's r²SCAN+rVV10 gave after the learned potential's quench.", "known_error": "It was 4% from the measured density (root mean square) in 45 oxide glasses and dense films.", "g_per_cm3": 5.79}, "thermal_conductivity": {"method": "Calculated by the harmonic theory of Allen and Feldman, in r²SCAN+rVV10 without spin, by our plane-wave PAW DFT code. That relaxed the cell's atoms again at its volume, to 0.003 eV/Å, and found its force constants by perturbation theory, at 500 eV and Γ. They were interpolated to 4×4×4 wavevectors, with the long-ranged forces of the Born charges. A mode's diffusivity sums its couplings to the others by the heat flux, and we gave that sum's delta function a Gaussian's standard deviation of 1.2 meV, which is four spacings of the lower half of the modes. The modes have Bose–Einstein statistics, and the structure is frozen at every temperature. Anharmonicity, the long free paths of sound waves, any electrons' heat and a film's interfaces are left out.", "known_error": "It usually reads low, and it failed its check on films. For about 55 bulk oxide glasses at room temperature, it gave a median 0.8 of the measured value, and 0.65 to 1.1 for eight in ten. About a quarter of those were measured as diffusivities, which we multiplied by our own heat capacities. For 19 oxide and nitride films the median was 0.8 too, but that range was 0.5 to 1.6, and it predicted the changes between one laboratory's films no better than assuming none. In–Zn and In–Ga–Zn oxides read 0.45 to 0.75, and no oxide of Hf or Zr could be checked. Other temperatures are nearly unchecked, and the cold values can be much lower still, as Si₃N₄'s was at 100 K.", "at_300_k_w_per_m_k": 0.984, "along_x_y_and_z_at_300_k_w_per_m_k": [0.985, 0.987, 0.981], "by_temperature_w_per_m_k": {"100 K": 0.437, "150 K": 0.644, "200 K": 0.798, "250 K": 0.907, "300 K": 0.984, "400 K": 1.08, "500 K": 1.13, "600 K": 1.17}}, "dielectric_response": {"method": "Perturbation theory in r²SCAN+rVV10 by our DFT code, on a shifted 2×2×2 mesh, with the ions' part from the harmonic modes at Γ. One soft mode can dominate that part in a cell.", "known_error": "These weren't themselves checked against measurements. In 356 oxide cells both constants were a median 2% above those of a method in VASP, whose static constant erred by about 25% against measured oxides. That one was 1.6 to 1.8 times too high for five of nine films with much La or Zr, and only 0.4 to 0.6 of the four highest measured constants, those of Nb₂O₅, SrTa₂O₆, LaLuO₃ and a bismuth borate.", "electronic_dielectric_constant": 4.33, "static_dielectric_constant": 19.7, "mean_born_charges_e": {"Al": 3.07, "Hf": 5.07, "O": -2.46, "Sc": 3.74, "Zr": 5.03}}, "run_times": ["r²SCAN+rVV10 relaxation, perturbation theory with a field and Allen–Feldman sums in our DFT code (99 atoms): 451 s on 16 vCPUs (AMD EPYC)."]}